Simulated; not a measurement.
{"formula": "SrCa3Te4", "space_group": "Cmmm", "property": "point defect", "of": {"defect": "interstitial H"}, "method": {"name": "DD-RSH-CAM supercell at one k-point, with the atoms held where r²SCAN+rVV10 left them after a search in PBEsol, and corrected for its size", "program": "VASP 6.6.1, with our DFT code for the band gap and the permittivities, and pydefect 0.10.1 for the correction", "known_error": "Hydrogen's levels were 0.13 eV from measured ones on average in eight semiconductors."}, "notes": ["Charges from +1 to −1 were calculated, in a supercell of 48 atoms whose images lie 12.0 Å apart. There, at one mean-value k-point, away from Γ, VASP relaxed twelve defect structures with PBEsol, and then, with r²SCAN+rVV10, the best at each charge that the defect held. A relaxation stops, often at its first step in the second functional, once it is predicted to gain under 4 meV more in the first or 8 meV in the second, and that gain is counted. One that runs out of steps may have up to 50 meV left. The size correction (after Kumagai and Oba) uses a static permittivity of 11.2.", "VASP then ran DD-RSH-CAM on four of the defect's structures and on the perfect cell, with the atoms held. Those are the states that were stable in r²SCAN or might become so, and the hybrid hasn't tested any other charge. The valence-band top is the perfect cell's highest level, moved by r²SCAN's step from its k-point to the true top, and the gap of 2.8 eV is DD-RSH-CAM's by our DFT code. These values leave out spin–orbit coupling, which narrows the ground state's gap by 0.27 eV. DD-RSH-CAM's share of exact exchange falls from 100% at short range to 17% at long range, which is the inverse of the crystal's electronic permittivity, and is half way between at 0.4 Å.", "Only its likeliest places were calculated, so a lower one may have been missed. Only the nearest neighbours are listed, so longer bonds may be left out.", "The remaining notes are on the crystal's structure and ground state.", "The gap in r²SCAN+rVV10 is typically 20 to 30% too narrow, by our tests.", "With spin–orbit coupling a gap in r²SCAN+rVV10 is usually too narrow, so it needn't be nearer the real one than the gap without."], "values": {"host_band_gap_eV": 2.76, "stable_charges": [1, -1], "transition_levels": [{"charges": "+1/-1", "above_valence_band_eV": 1.3, "below_conduction_band_eV": 1.45}]}, "structure": {"cell": {"a": 9.095, "b": 12.858, "c": 4.545}, "sites": [["Sr", "2a", 0, 0, 0], ["Ca", "2b", 0.5, 0, 0], ["Ca", "4f", 0.25, 0.25, 0.5], ["Te", "4h", 0.2586, 0, 0.5], ["Te", "4i", 0, 0.2543, 0]], "relaxed_in": "r²SCAN+rVV10", "starting_structure": "a calculated one from the Alexandria database"}, "ground_state": {"method": "r²SCAN+rVV10", "program": "our DFT code", "energy_above_hull_meV_per_atom": 9, "magnetic_order": "none"}, "notes_on_the_results": {"notes": ["As the Fermi level rises through the gap, the defect's charge goes from +1 to −1. (+1/−1) lies 1.30 eV above the valence-band top and 1.45 eV below the conduction-band bottom. It takes more than one electron at once (negative U), and there the charge 0 lies 0.39 eV higher.", "Counting from the valence-band top, the study from r²SCAN+rVV10's energies, in HSE06's gap of 2.3 eV, has (+1/−1) at 1.01 eV. That puts (+1/−1) 1.31 eV below HSE06's conduction-band bottom.", "At a charge of +1, it has 1 Te at 1.79 Å. At a charge of −1, it has 2 Ca at 2.37 Å and 2 Sr at 2.55 Å."]}, "run_times": {"this_property": ["Our DFT code, r²SCAN DFPT permittivity and Born charges with their ground state (8 atoms, 54 k-points, further k-points of its own for the field's response): 34 s on 16 vCPUs (AMD EPYC).", "Our DFT code, RPA@r²SCAN dielectric matrix at one q-point with its ground state (8 atoms, 2 k-points, 1,109 empty bands, 150 eV screening cutoff): 18 s on 16 vCPUs (Intel Xeon).", "Our DFT code, DD-RSH-CAM single point (8 atoms, 45 k-points): 82 s on 16 vCPUs (Intel Xeon).", "Our DFT code, DD-RSH-CAM's screened stand-in single point with band energies (8 atoms, 45 k-points, bands at 1 k-point): 40 s on 16 vCPUs (Intel Xeon).", "Our DFT code, r²SCAN single point, 2 runs (8 atoms): 9 s (32 k-points) and 18 s (128 k-points) on 4 vCPUs (AMD EPYC).", "Our DFT code, r²SCAN single point with band energies, 2 runs (8 atoms, 32 k-points): 10 s (bands at 15 k-points) and 16 s (bands at 63 k-points) on 4 vCPUs (AMD EPYC).", "Our DFT code, HSE06 single point with band energies (8 atoms, 45 k-points, bands at 1 k-point): 47 s on 16 vCPUs (Intel Xeon).", "Our DFT code, r²SCAN single point with band energies (8 atoms, 105 k-points, bands at 4 k-points): 10 s on 4 vCPUs (Intel Xeon).", "Our DFT code, r²SCAN DFPT Γ-point phonons, permittivity and Born charges with their ground state (8 atoms, 54 k-points, further k-points of its own for the field's response): 1.9 min on 16 vCPUs (Intel Xeon).", "pydefect, finite-size charge corrections, 21 runs: 1 to 2 s each on 4 vCPUs, summing to 39 s.", "Its runs, timed or not, include those on the perfect crystal, and the semilocal search for the defect's structures."]}}